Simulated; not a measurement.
{"material": "amorphous Al₆₀Si₂₂Ti₁₈ oxide", "nominal_atomic_percent": {"Al": 22.22, "O": 62.96, "Si": 8.15, "Ti": 6.67}, "how_its_cells_were_made": "The learned potential PET-MAD-S 1.6 cooled 6 melts of about 99 atoms (starting temperature 3500 to 4200 K) at 76 to 93 K/ps, with its pressure corrected to DFT's, to 45% of their starting temperature, and then to 300 K in a few ps. VASP, in r²SCAN+rVV10 without spin, then relaxed each glass's atoms and volume at 0 K. Springs kept the hot anions from pairing. So fast a quench leaves more disorder than a real glass has, and the composition may really crystallise or unmix.", "cell": "Number 4 of 6. One cell's values scatter about the glass's.", "atoms_in_the_cell": {"Al": 22, "O": 63, "Si": 8, "Ti": 7}, "structure": {"method": "A learned potential's quench, last relaxed in r²SCAN+rVV10 by our DFT code.", "cubic_cell_side_angstrom": 10.656, "positions_angstrom": {"Al": [[8.39, 10.05, 2.52], [9.41, 0.9, 5.05], [1.68, 6.81, 2.5], [5.2, 0.23, 10.37], [4.37, 3.15, 6.98], [0.92, 8.28, 10.29], [9.78, 5.77, 4.62], [6.97, 4.1, 8.55], [5.55, 8.4, 8.87], [8.3, 2.55, 2.68], [5.37, 2.36, 2.05], [1.12, 10.41, 3.23], [1.31, 2.02, 7.55], [2.82, 0.07, 0.69], [0.37, 3.09, 4.7], [7.35, 7.34, 6.42], [3.68, 0.89, 8.32], [1.83, 5.9, 5.86], [8.72, 4.69, 0.21], [5.01, 5.89, 6.9], [6.8, 6.69, 0.16], [5.73, 2.16, 4.66]], "O": [[7.21, 5.13, 9.97], [3.39, 5.47, 6.49], [4.89, 1.17, 3.3], [8.08, 4.68, 7.3], [2.35, 7.44, 9.81], [9.13, 7.13, 5.52], [0.52, 4.8, 5.18], [6.06, 7.05, 1.71], [8.13, 0.99, 1.8], [10.59, 9.23, 6.86], [4.95, 7.24, 10.07], [10.34, 10.41, 2.08], [7.58, 10.15, 7.83], [0.49, 7.49, 1.16], [10.31, 4.41, 10.35], [2.53, 8.73, 5.89], [6.49, 9.58, 2.56], [4.77, 9.95, 8.8], [7.47, 2.42, 8.96], [2.38, 6.69, 4.29], [9.59, 2.32, 3.89], [3.87, 3.26, 2.04], [5.76, 7.38, 7.48], [5.85, 1.77, 0.5], [1.25, 10.07, 0.05], [1.76, 8.73, 3.24], [1.89, 5.14, 2.03], [8.62, 6.28, 0.96], [4.11, 2.71, 5.22], [0.07, 10.43, 4.66], [6.79, 8.57, 5.35], [4.39, 8.63, 3.9], [0.65, 6.74, 6.88], [4.35, 9.8, 0.91], [8.59, 7.76, 7.69], [6.95, 10.52, 10.26], [0.47, 1.95, 6.04], [1.69, 2.87, 3.65], [9.32, 0.17, 10.2], [8.54, 1.49, 6.43], [3.75, 5.2, 0.21], [2.9, 2.65, 7.76], [8.48, 4.63, 4.59], [7.15, 8.1, 9.79], [0.35, 2.36, 8.89], [0.08, 1.92, 0.73], [6.64, 2.87, 3.22], [3.55, 1.02, 10.08], [2.08, 0.33, 7.61], [10.05, 8.42, 9.56], [8.15, 10.61, 4.18], [2.43, 0.33, 4.66], [8.23, 3.3, 1.09], [6.45, 5.84, 5.73], [10.35, 6.41, 3.1], [5.34, 4.43, 7.87], [2.06, 3.33, 0.09], [6.09, 0.66, 5.61], [6.55, 3.17, 5.87], [2.27, 0.67, 2.21], [3.3, 7.4, 1.6], [5.17, 1.69, 7.72], [8.77, 8.42, 2.19]], "Si": [[10.02, 7.71, 6.83], [2.86, 4.22, 1.17], [10.57, 0.34, 0.57], [3.52, 6.79, 0.07], [9.66, 7.19, 1.84], [7.45, 4.5, 5.82], [0.54, 3.08, 10.3], [2.87, 8.28, 4.37]], "Ti": [[3.07, 1.79, 3.78], [1.37, 10.14, 6.11], [6.33, 9.93, 4.43], [5.06, 8.45, 2.1], [7.07, 1.13, 7.3], [8.47, 9.25, 9.2], [7.72, 1.47, 10.65]]}}, "density": {"method": "The volume that VASP's r²SCAN+rVV10 gave after the learned potential's quench.", "known_error": "It was 4% from the measured density (root mean square) in 45 oxide glasses and dense films.", "g_per_cm3": 2.97}, "thermal_conductivity": {"method": "Calculated by the harmonic theory of Allen and Feldman, in r²SCAN+rVV10 without spin, by our plane-wave PAW DFT code. That relaxed the cell's atoms again at its volume, to 0.003 eV/Å, and found its force constants by perturbation theory, at 500 eV and Γ. They were interpolated to 4×4×4 wavevectors, with the long-ranged forces of the Born charges. A mode's diffusivity sums its couplings to the others by the heat flux, and we gave that sum's delta function a Gaussian's standard deviation of 1.5 meV, which is four spacings of the lower half of the modes. The modes have Bose–Einstein statistics, and the structure is frozen at every temperature. Anharmonicity, the long free paths of sound waves, any electrons' heat and a film's interfaces are left out.", "known_error": "It usually reads low, and it failed its check on films. For about 55 bulk oxide glasses at room temperature, it gave a median 0.8 of the measured value, and 0.65 to 1.1 for eight in ten. About a quarter of those were measured as diffusivities, which we multiplied by our own heat capacities. For 19 oxide and nitride films the median was 0.8 too, but that range was 0.5 to 1.6, and it predicted the changes between one laboratory's films no better than assuming none. In–Zn and In–Ga–Zn oxides read 0.45 to 0.75, and no oxide of Hf or Zr could be checked. Other temperatures are nearly unchecked, and the cold values can be much lower still, as Si₃N₄'s was at 100 K.", "at_300_k_w_per_m_k": 1.15, "along_x_y_and_z_at_300_k_w_per_m_k": [1.32, 1.14, 1.01], "by_temperature_w_per_m_k": {"100 K": 0.501, "150 K": 0.747, "200 K": 0.927, "250 K": 1.06, "300 K": 1.15, "400 K": 1.28, "500 K": 1.35, "600 K": 1.4}}, "dielectric_response": {"method": "Perturbation theory in r²SCAN+rVV10 by our DFT code, on a shifted 2×2×2 mesh, with the ions' part from the harmonic modes at Γ. One soft mode can dominate that part in a cell.", "known_error": "These weren't themselves checked against measurements. In 356 oxide cells both constants were a median 2% above those of a method in VASP, whose static constant erred by about 25% against measured oxides. That one was 1.6 to 1.8 times too high for five of nine films with much La or Zr, and only 0.4 to 0.6 of the four highest measured constants, those of Nb₂O₅, SrTa₂O₆, LaLuO₃ and a bismuth borate.", "electronic_dielectric_constant": 2.98, "static_dielectric_constant": 9.18, "mean_born_charges_e": {"Al": 2.84, "O": -1.87, "Si": 3.27, "Ti": 4.19}}, "run_times": ["r²SCAN+rVV10 relaxation, perturbation theory with a field and Allen–Feldman sums in our DFT code (100 atoms): 425 s on 16 vCPUs (AMD EPYC)."]}